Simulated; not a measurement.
{"formula": "ReCl5", "space_group": "P2_1/c", "property": "Bader charges", "method": {"name": "r²SCAN+rVV10, with Bader's analysis of the density", "program": "our DFT code", "known_error": "In our tests on over 100 crystals, our DFT code's and VASP's mean charges of an element differed by 0.01 e in the median, and by about 0.3 e at most, in perchlorates, where our DFT code's match a calculation with all the electrons."}, "notes": ["Sites are numbered by element in the order of the structure's list, and are given only where an element's atoms differ by 0.05 e or more.", "A Bader charge is not an oxidation state: in a salt it's usually smaller, and in an alloy it also counts how the atoms share the space.", "Our own script averages the atoms' charges, and gives any maximum of the density on a bond between two like atoms of a non-metal or metalloid to those atoms.", "Electrons between the atoms, as in an electride, count as an atom's unless the density has a maximum there.", "The values leave out spin–orbit coupling.", "The remaining notes are on the crystal's structure and ground state.", "The crystal's molecules are separate and have unpaired electrons, so the run could miss a gap that needs those to stay on their own molecules, or the molecules to distort or pair up.", "Without a U, r²SCAN+rVV10 can turn an insulating oxide or halide with moments into a metal.", "The magnetic orders were compared without spin–orbit coupling, which is strong on Re, and can change which is lowest.", "r²SCAN+rVV10 can give a metal moments that are too large, or that the real one lacks, and can choose the wrong order."], "structure": {"cell": {"a": 9.139, "b": 11.33, "c": 11.918, "beta": 108.83}, "sites": [["Re", "4e", 0.1192, 0.1271, 0.3153], ["Re", "4e", 0.3112, 0.6228, 0.2915], ["Cl", "4e", 0.0947, 0.509, 0.1564], ["Cl", "4e", 0.0945, 0.2431, 0.4628], ["Cl", "4e", 0.0972, 0.0091, 0.157], ["Cl", "4e", 0.098, 0.7412, 0.3192], ["Cl", "4e", 0.2924, 0.2457, 0.2767], ["Cl", "4e", 0.2888, 0.5072, 0.4406], ["Cl", "4e", 0.2956, 0.0085, 0.4396], ["Cl", "4e", 0.2934, 0.7441, 0.136], ["Cl", "4e", 0.4827, 0.5024, 0.2527], ["Cl", "4e", 0.488, 0.7398, 0.4183]], "relaxed_in": "r²SCAN+rVV10", "starting_structure": "a calculated one from the Materials Project"}, "values": {"mean_charges_e": {"Re": 1.95, "Cl": -0.39}, "charges_of_unlike_sites_e": {"Cl1": -0.48, "Cl2": -0.38, "Cl3": -0.38, "Cl4": -0.47, "Cl5": -0.35, "Cl6": -0.37, "Cl7": -0.37, "Cl8": -0.38, "Cl9": -0.35, "Cl10": -0.37}, "mean_basin_volumes_Å3": {"Re": 12.6, "Cl": 26.7}}, "ground_state": {"method": "r²SCAN+rVV10", "program": "our DFT code", "energy_above_hull_meV_per_atom": 0, "magnetic_order": "ferromagnetic"}, "run_times": {"this_property": ["Our DFT code, r²SCAN+rVV10 single point with Bader charges (48 atoms, 72 k-points, spin-polarised): 6.9 min on 16 vCPUs (Intel Xeon)."]}}